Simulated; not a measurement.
{"reaction": "TiCl3(NEtMe) → TiHCl3 + MeN=CHMe", "what": "β-Hydride elimination from NEtMe in trichloro(ethylmethylamido)titanium, in the gas", "ligands": {"NEtMe": "ethylmethylamido"}, "about": "Each species is calculated as one uncharged molecule in vacuum, in its lowest form found, whatever its form in a real solid, liquid or vapour. Molecules are chosen to fill series, and some have never been made.", "series": ["β-Hydride elimination from NEtMe in MCl3(NEtMe), in the gas", "β-Hydride elimination from X in TiCl3X, in the gas", "β-Hydride elimination from NEtMe in Ti(NEtMe)Z3, in the gas"], "method": {"program": "The DFT code, in Gaussian basis sets, with all electrons and scalar relativity (X2C).", "structures": "Shapes, conformers and spins were searched with the learned potential OrbMol-v2. The lowest few of each spin were then relaxed in PBE0-D3(BJ), which also gave the harmonic vibrations. That used x2c-TZVPPall on C and H, and the energies' basis on other atoms.", "energies": "Single points on those structures, each with a search for lower electronic states, in x2c-TZVPPall (quadruple zeta from K on) with added diffuse functions, and with no counterpoise correction. Open shells are unrestricted, and so is a singlet where that lowers it. Each species has the spin that is lowest in ωB97M-V, which is the main method. ωB97M(2) is a double hybrid.", "CCSD(T)": "On restricted Hartree–Fock orbitals, in x2c-TZVPPall, plus MP2's change on going to x2c-QZVPPall with added diffuse functions. Hf to Hg instead have cc-pwCVTZ-PP and cc-pwCVQZ-PP, with core potentials. The valence is correlated, with any shells just under it, and the rest is frozen. It isn't extrapolated to a complete basis.", "thermal_terms": "An ideal gas at 1 bar, of rigid rotors with PBE0-D3(BJ)'s unscaled harmonic vibrations. The entropy of modes under about 100 cm⁻¹ is damped by Grimme's formula. Only one conformer counts, so entropies and free energies of floppy molecules are rough. All the methods share these terms, and the spin–orbit shift.", "charges_and_bond_orders": "Intrinsic charges and spin populations come from the DFT code's own form of intrinsic atomic orbitals, and bond orders are Wiberg–Mayer indices in similar orbitals.", "spin_orbit_coupling": "Only degenerate radicals' first-order lowering is counted, from their PBE0 orbitals, or for a free atom from the DFT code's built-in PBE atom."}, "check_against_measurements": "This kind of step is unchecked, as the check had no such case. On 16 measured enthalpies of reductive elimination (of H2, CH4, SiH4 or a halogen, mostly from groups 13 and 14), ωB97M-V is off by a mean of 11 kJ/mol (3.7%), and passes the marks that were set beforehand.", "check_of_the_search": "Of 139 random reactions that were searched again, with 2.5 times the effort and other random starts, 0 of 263 species and 2 of 32 saddles came out over 4 kJ/mol lower. The largest fall in a barrier was 41 kJ/mol (13%). The reaction enthalpies moved by a mean of 0.1 kJ/mol (0.04%). That leaves out 1 whose repeat hadn't ended.", "products_less_reactants": {"enthalpy_at_298_K_kJ_per_mol": {"ωB97M-V": 208.3, "PBE0-D3(BJ)": 227.3, "r²SCAN-D4": 226.8, "ωB97M(2)": 228.2, "CCSD(T)": 226.8}, "agreement": "The 5 values agree on its sign. They span 20 kJ/mol, or 10% of ωB97M-V's.", "its_parts_kJ_per_mol": {"ωB97M-V electronic energy": 228.6, "spin–orbit shift": 0.0, "PBE0-D3(BJ) zero-point energy": -20.9, "heating to 298 K": 0.6}, "PBE0-D3(BJ)_entropy_at_298_K_J_per_mol_K": 167, "ωB97M-V_Gibbs_energy_at_1_bar_kJ_per_mol": {"298 K": 159, "500 K": 123, "700 K": 86}, "D3(BJ)_dispersion's_part_of_PBE0's_value_kJ_per_mol": 20.2}, "barrier": {"path": "One step, in the reactant's spin, in which a hydrogen moves from the ligand's β carbon to the centre, through a four-membered ring. No other mechanism was searched, and one may be faster.", "search": "It's the lowest found in 16 tries with the learned potential OrbMol-v2, refined in PBE0-D3(BJ). It was followed downhill to both sides in PBE0-D3(BJ) too.", "check_against_measurements": "This reaction counts as unchecked, as the check had too few cases like it. A check on 9 measured activation energies (of β-hydride elimination from alkyls of B, Al and Ga, and of the decay of SiH4, Si2H6 and GeH4) missed its marks, as only 5 gave a saddle in PBE0. With ωB97M-V added for such saddles, 9 of the same cases give one, and ωB97M-V is off by a mean of 10 kJ/mol (6.3%), and most on Si2H6, whose saddle lies under its products. Its changes between like molecules are 83% off, and too few are clear for a verdict.", "notes": ["In enthalpy the saddle lies below the separate products, so parting those takes more than this barrier."], "from_the_separate_reactants_to_the_saddle_without_tunnelling": {"enthalpy_at_298_K_kJ_per_mol": {"ωB97M-V": 195.9, "PBE0-D3(BJ)": 205.3, "r²SCAN-D4": 203.7, "ωB97M(2)": 208.6, "CCSD(T)": 205.4}, "agreement": "The 5 values agree on its sign. They span 13 kJ/mol, or 6% of ωB97M-V's.", "its_parts_kJ_per_mol": {"ωB97M-V electronic energy": 211.5, "spin–orbit shift": 0.0, "PBE0-D3(BJ) zero-point energy": -14.5, "heating to 298 K": -1.1}, "PBE0-D3(BJ)_entropy_at_298_K_J_per_mol_K": -9, "ωB97M-V_Gibbs_energy_at_1_bar_kJ_per_mol": {"298 K": 199, "500 K": 200, "700 K": 201}, "D3(BJ)_dispersion's_part_of_PBE0's_value_kJ_per_mol": -1.0}, "saddle_in_PBE0-D3(BJ)": {"imaginary_wavenumber_cm⁻¹": 302, "breaking": [{"bond": "C–H", "length_Å": 2.007, "order": 0.12}, {"bond": "Ti–N", "length_Å": 2.201, "order": 0.4}], "forming": [{"bond": "Ti–H", "length_Å": 1.699, "order": 0.7}], "moving_hydrogen's_intrinsic_charge_e": -0.2, "centre's_intrinsic_charge_e": 1.16, "atoms_Å": "Ti 0.000 0.000 0.000; Cl -1.894 0.293 -1.113; Cl 0.518 1.462 1.557; Cl 1.435 0.541 -1.595; C -0.812 -3.058 -0.336; C -0.399 -2.440 0.951; N -0.935 -1.373 1.444; C -0.718 -1.142 2.869; H 0.042 -3.476 -0.866; H -1.357 -2.367 -0.977; H -1.485 -3.886 -0.083; H 0.984 -1.385 -0.052; H 0.238 -3.064 1.591; H 0.344 -1.137 3.133; H -1.220 -1.930 3.435; H -1.146 -0.185 3.151"}}, "rates": {"method": "Transition-state theory for this one path, with no tunnelling or recrossing. It's capped where the step or its reverse would outrun the collisions of hard spheres 5 Å across. It's the forward rate alone, in the high-pressure limit, so a small molecule at a reactor's pressure can be far slower, and a surface far faster. The rates aren't checked against measurements, and an error of 10 kJ/mol changes one 8-fold at 300 °C. The methods share their entropies, whose error can be tenfold too, and isn't in the spread.", "200 °C": {"log10_of_the_rate_per_s": {"ωB97M-V": -9.1, "PBE0-D3(BJ)": -10.1, "r²SCAN-D4": -9.9, "ωB97M(2)": -10.4, "CCSD(T)": -10.1}, "spread_across_methods_in_powers_of_ten": 1.4, "in_ωB97M-V": {"set_by": "the saddle", "ΔH_kJ_per_mol": 196, "log10_of_the_prefactor_of_exp(−ΔH/RT)_per_s": 12.6}}, "300 °C": {"log10_of_the_rate_per_s": {"ωB97M-V": -5.2, "PBE0-D3(BJ)": -6.0, "r²SCAN-D4": -5.9, "ωB97M(2)": -6.3, "CCSD(T)": -6.0}, "spread_across_methods_in_powers_of_ten": 1.2, "in_ωB97M-V": {"set_by": "the saddle", "ΔH_kJ_per_mol": 196, "log10_of_the_prefactor_of_exp(−ΔH/RT)_per_s": 12.7}}, "400 °C": {"log10_of_the_rate_per_s": {"ωB97M-V": -2.4, "PBE0-D3(BJ)": -3.1, "r²SCAN-D4": -3.0, "ωB97M(2)": -3.4, "CCSD(T)": -3.2}, "spread_across_methods_in_powers_of_ten": 1.0, "in_ωB97M-V": {"set_by": "the saddle", "ΔH_kJ_per_mol": 195, "log10_of_the_prefactor_of_exp(−ΔH/RT)_per_s": 12.7}}}, "species": [{"species": "TiCl3(NEtMe)", "name": "trichloro(ethylmethylamido)titanium", "formula": "C3H8Cl3NTi", "spin": "singlet", "starts_relaxed": {"by the learned potential": 24, "by DFT, until clearly higher": 2}, "in_PBE0-D3(BJ)": {"bonds_to_the_centre": [{"ligand": "Cl", "count": 2, "distances_Å": {"Ti–Cl": 2.207}, "bond_order": 0.93, "relaxed_force_constant_N_per_m": 230, "ligand's_intrinsic_charge_e": -0.4}, {"ligand": "Cl", "count": 1, "distances_Å": {"Ti–Cl": 2.189}, "bond_order": 1.01, "relaxed_force_constant_N_per_m": 242, "ligand's_intrinsic_charge_e": -0.36}, {"ligand": "NEtMe", "count": 1, "distances_Å": {"Ti–N": 1.823}, "bond_order": 1.21, "relaxed_force_constant_N_per_m": 395, "ligand's_intrinsic_charge_e": -0.08}], "angles_degrees": {"Cl–Ti–Cl": [110, 111, 112], "Cl–Ti–N": [107, 108]}, "centre's_charge_e": {"intrinsic": 1.22, "Bader": 2.07}, "dipole_moment_D": 4.28, "highest_filled_level_eV": -7.59, "orbital_gap_eV": 4.8, "zero_point_energy_kJ_per_mol": 301.4, "entropy_at_298_K_J_per_mol_K": 463, "strongest_harmonic_infrared_bands_[cm⁻¹,km/mol]": [[482, 146], [492, 141], [641, 54], [1021, 66], [3017, 62]], "atoms_Å": "Ti 0.000 0.000 0.000; Cl -0.877 -1.426 -1.439; Cl 0.336 1.959 -0.917; Cl 1.854 -0.828 0.867; C -0.954 -0.999 3.506; C -1.438 -1.020 2.069; N -1.197 0.228 1.355; C -1.960 1.370 1.796; H -1.121 -1.973 3.968; H -1.485 -0.254 4.099; H 0.114 -0.779 3.544; H -2.510 -1.250 2.012; H -0.932 -1.832 1.532; H -3.031 1.141 1.771; H -1.693 1.654 2.818; H -1.770 2.221 1.145"}}, {"species": "TiHCl3", "name": "trichlorohydridotitanium", "formula": "HCl3Ti", "spin": "singlet", "starts_relaxed": {"by the learned potential": 16, "by DFT, until clearly higher": 3}, "in_PBE0-D3(BJ)": {"bonds_to_the_centre": [{"ligand": "H", "count": 1, "distances_Å": {"Ti–H": 1.659}, "bond_order": 0.88, "relaxed_force_constant_N_per_m": 193, "ligand's_intrinsic_charge_e": -0.21}, {"ligand": "Cl", "count": 3, "distances_Å": {"Ti–Cl": 2.163}, "bond_order": 1.07, "relaxed_force_constant_N_per_m": 265, "ligand's_intrinsic_charge_e": -0.32}], "angles_degrees": {"Cl–Ti–Cl": [115, 116], "Cl–Ti–H": [103]}, "centre's_charge_e": {"intrinsic": 1.16, "Bader": 1.99}, "dipole_moment_D": 0.17, "highest_filled_level_eV": -9.65, "orbital_gap_eV": 6.21, "zero_point_energy_kJ_per_mol": 27.7, "entropy_at_298_K_J_per_mol_K": 336, "strongest_harmonic_infrared_bands_[cm⁻¹,km/mol]": [[114, 4], [404, 9], [452, 59], [573, 292], [1842, 123]], "atoms_Å": "Ti 0.000 0.000 0.000; H 0.394 -1.609 0.091; Cl 0.156 0.405 -2.119; Cl 1.512 0.925 1.239; Cl -2.007 0.037 0.805"}}, {"species": "MeN=CHMe", "name": "N-methylethanimine", "formula": "C3H7N", "smiles": "CC=NC", "spin": "singlet"}], "run_times": ["search over shapes, conformers and spins, with the learned potential OrbMol-v2, 3 runs (5 to 16 atoms): 27 to 64 s each on 4 vCPUs (AMD EPYC).", "PBE0-D3(BJ) relaxations and vibrations, in the DFT code (16 atoms): 308 s on 8 vCPUs (AMD EPYC).", "single points in four functionals, with PBE0's charges and bond orders, in the DFT code, 2 runs (16 atoms): 156 to 161 s each on 8 vCPUs (AMD EPYC).", "PBE0-D3(BJ) relaxations and vibrations, in the DFT code, 2 runs (5 to 11 atoms): 15 to 128 s each on 4 vCPUs (AMD EPYC).", "single points in four functionals, with PBE0's charges and bond orders, in the DFT code, 2 runs (5 to 11 atoms): 34 to 40 s each on 4 vCPUs (AMD EPYC).", "CCSD(T) in a triple-zeta basis, and MP2 in a quadruple-zeta one, in the DFT code, 2 runs (16 atoms): 532 to 570 s each on 16 vCPUs (AMD EPYC).", "CCSD(T) in a triple-zeta basis, and MP2 in a quadruple-zeta one, in the DFT code, 2 runs (5 to 11 atoms): 12 to 16 s each on 8 vCPUs (AMD EPYC).", "search for the saddle point, with the learned potential OrbMol-v2 (16 atoms): 183 s on 4 vCPUs (AMD EPYC).", "PBE0-D3(BJ) saddle search and vibrations, in the DFT code (16 atoms): 652 s on 8 vCPUs (AMD EPYC)."]}